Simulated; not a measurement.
{"material": "amorphous SiO₂/largely crystalline HfO₂ with an oxide layer of 75% Sc and 25% Gd", "family": "dipole layers between amorphous silica and largely crystalline hafnia", "design": {"dopant": "Sc", "codopant": "Gd", "share": 25}, "added_cations_1e14_per_cm2": {"Gd": 1.81, "Sc": 5.44}, "method": "Learned potentials made this structure. NEP89 quenched the two films, and PET-MAD relaxed them, and then, with every mass set to 25 u, melted the middle of the stack at 5000 K, held it at 3200 K for 4.5 ps, cooled it to 1400 K in 9 ps and then to 100 K, and relaxed it. r²SCAN in VASP at 420 eV (PAW, Γ point, dipole correction) then relaxed it for up to 12 steps, towards 0.12 eV/Å. Atoms tagged 0 stayed where the potentials put them, and those tagged 2 moved as one body. A threshold shift is the vacuum step of a blank, which is the same stack with a layer of HfO₂, less this stack's. The learned potential is poor for open 4f shells, so it melted Y in place of Gd, and only the DFT relaxation tells the two apart. There Gd is trivalent, with its 4f electrons held in the core, so their levels are left out of the gap. Our DFT code has no PAW file of Eu, Gd or Yb with 4f in the core, so VASP calculated these cells. The undoped ones are our DFT code's.", "check_against_measurements": "This method missed its check: for six elements, differences between mean shifts were 0.32 V off, where 0.25 was allowed and predicting no change gives 0.44. That supports a large change's direction, and not its size. The other quantities are unchecked. Measured with Gd alone, in other stacks: about −0.35 V from a cap of unknown dose, though +0.11 V without the gate's silicon overlayer (Caraveo-Frescas et al., Applied Physics Letters, 2012). Measured with Sc alone, in other stacks: −0.05 V for a whole film of its oxide, with fixed charge taken out (Adachi et al., ECS Transactions 11(4), 157, 2007).", "limits": "There is no silicon channel, gate metal or fixed charge, and the layer was put at the interface by hand. The potentials have no explicit long-range electrostatics. PET-MAD's energies favour large dipoles more than r²SCAN's do, so it probably exaggerates differences between layers. The slab's free faces can set its gap. The melt's height is fixed by an assumed volume for each oxide, which the added thickness mostly repeats.", "note": "This is one small glass. Its step scatters from glass to glass by 0.6 to 1.2 V, depending on the layer, so only the mean of many is a prediction. A state's shares are of its weight inside VASP's PAW spheres, and another division would give other shares.", "zero_of_the_shifts": "The blank only adds HfO₂ to HfO₂, which should shift nothing, yet its vacuum step lies 0.26 ± 0.05 V from that of the stack with no layer, for an unknown cause. So the zero of these shifts is unsure by about that much, and those from the blank were mostly more negative than the measured ones.", "threshold_shift_of_all_cells_V": {"mean": -0.302, "standard_error": 0.073, "cells": 128, "mean_from_the_stack_with_no_layer": -0.037}, "r2SCAN": {"vacuum_step_hafnia_less_silica_eV": -1.847, "slab_gap_eV": 3.892, "highest_filled_state_shares": {"O": 0.89, "Si": 0.01, "Hf": 0.03, "Gd": 0.07, "Sc": 0.01}, "lowest_empty_state_shares": {"O": 0.09, "Si": 0.0, "Hf": 0.23, "Gd": 0.02, "Sc": 0.67}, "threshold_shift_V": 0.071, "largest_force_left_eV_per_angstrom": 0.115, "dopants": {"Gd": {"effective_coordination_number": 5.61, "oxygen_bond_angstrom": 2.331, "share_of_its_oxygens_on_Si": 0.67, "share_of_its_oxygens_on_Hf": 0.42}, "Sc": {"effective_coordination_number": 4.86, "oxygen_bond_angstrom": 2.077, "share_of_its_oxygens_on_Si": 0.48, "share_of_its_oxygens_on_Hf": 0.59}}, "Si_O_Si_bridges": 38, "oxygens_on_one_Si": 20, "O_O_bonds": 0}, "structure_from_the_learned_potentials": {"cell_angstrom": [10.5, 10.5, 29.0], "elements": "O O Si O Si Si Si O O O O Si O O O O O O O Si O Si O Si O Si Si O O Si O Si O O O O O Si O O Si O Si Si O O Si O O O O Si Si O O O Si O Si O O O O O O O O Si O Si Si O O O O O Hf O O Hf Hf Hf O O Hf O O O O O Hf O O Hf Hf Hf Hf O O O O O Hf O Hf O O O Hf O O O O O O O Hf Hf Hf Hf Hf O Hf Hf O O O O O O Hf O O Hf O O O Hf O O Hf O O O O Gd Gd Sc O O O O Sc O Sc O Sc O O Sc Sc O O O", "tags": "10101110010010010110101010010010010000111011101000000100111001110110001011212111111121122221121212111121122121122222111111212111111121111221111111111111111111111111", "positions_angstrom": [[3.669, 1.19, 9.902], [4.858, 1.587, 7.588], [4.873, 6.701, 9.523], [4.294, 5.002, 6.666], [7.273, 4.239, 14.509], [4.082, 0.765, 11.407], [1.333, 6.557, 15.979], [9.667, 4.363, 6.07], [8.791, 8.791, 8.214], [5.05, 10.197, 13.841], [9.619, 6.216, 7.734], [8.195, 3.984, 6.691], [3.771, 5.756, 10.265], [8.882, 0.385, 5.119], [7.023, 5.058, 6.335], [9.248, 2.996, 10.546], [2.601, 3.229, 5.854], [2.816, 0.878, 12.412], [8.175, 5.472, 10.451], [2.325, 1.642, 5.955], [9.501, 7.274, 12.547], [7.65, 1.052, 5.965], [0.786, 5.05, 15.856], [9.894, 7.629, 8.47], [2.253, 9.891, 17.432], [5.708, 5.776, 6.923], [1.197, 8.036, 6.194], [1.424, 6.225, 11.492], [0.794, 8.129, 7.792], [0.125, 5.529, 6.64], [5.885, 7.432, 10.55], [8.999, 10.402, 8.219], [2.305, 1.253, 7.558], [7.321, 2.849, 15.45], [0.942, 1.291, 5.212], [7.701, 0.554, 7.517], [5.988, 5.991, 8.51], [3.509, 1.893, 8.465], [6.678, 3.345, 10.406], [10.25, 1.022, 12.071], [6.54, 2.65, 11.854], [0.524, 9.231, 5.342], [5.518, 9.027, 12.754], [3.797, 10.312, 14.848], [9.924, 9.964, 14.535], [8.339, 3.732, 8.288], [2.766, 5.255, 11.455], [3.242, 3.494, 8.474], [4.696, 9.592, 7.031], [5.389, 7.23, 6.261], [7.774, 2.646, 5.912], [4.857, 0.524, 6.33], [4.173, 8.086, 6.939], [3.575, 4.364, 15.191], [3.883, 7.493, 8.432], [3.593, 0.827, 5.346], [8.12, 3.982, 9.882], [6.407, 5.5, 15.108], [0.32, 7.409, 11.558], [1.544, 5.079, 7.3], [6.196, 0.616, 5.431], [7.679, 1.48, 11.964], [5.025, 2.034, 12.034], [9.945, 7.518, 10.1], [0.556, 6.672, 5.573], [9.052, 0.441, 9.758], [2.333, 3.718, 11.581], [10.387, 0.167, 5.699], [2.803, 8.039, 6.078], [2.924, 4.26, 7.069], [9.118, 1.46, 11.061], [10.269, 0.291, 7.309], [5.094, 2.832, 20.591], [8.553, 1.015, 21.035], [6.142, 4.584, 22.057], [4.858, 2.799, 16.799], [1.867, 6.33, 23.034], [5.076, 6.342, 20.628], [0.565, 1.103, 19.726], [1.511, 6.34, 19.417], [9.787, 3.814, 16.067], [3.767, 1.202, 17.312], [3.137, 1.044, 19.3], [8.543, 8.092, 21.025], [9.552, 1.081, 22.812], [4.494, 9.778, 16.303], [8.047, 7.838, 17.124], [6.14, 1.083, 22.065], [8.338, 2.831, 23.159], [3.197, 8.082, 22.996], [7.03, 6.336, 21.439], [7.386, 9.805, 15.454], [2.058, 6.647, 17.471], [1.867, 9.827, 23.038], [4.137, 8.09, 21.161], [7.03, 2.832, 21.44], [1.601, 2.875, 19.297], [8.336, 6.326, 23.154], [10.072, 6.292, 18.507], [7.712, 2.763, 19.394], [5.682, 8.142, 18.068], [5.707, 0.903, 18.03], [9.554, 4.582, 22.799], [2.396, 2.772, 17.496], [6.681, 2.813, 17.526], [3.193, 1.079, 22.985], [0.116, 2.823, 22.096], [4.627, 6.404, 16.666], [7.03, 9.833, 21.442], [8.493, 4.58, 21.083], [2.606, 6.358, 21.192], [8.336, 9.827, 23.165], [0.115, 6.329, 22.098], [0.114, 9.827, 22.107], [6.14, 8.083, 22.066], [0.827, 4.576, 23.872], [4.116, 4.586, 21.107], [4.137, 1.082, 21.153], [6.564, 6.303, 17.478], [9.134, 4.609, 19.152], [4.299, 6.15, 14.522], [3.05, 4.674, 19.246], [9.552, 8.082, 22.808], [9.11, 8.054, 18.967], [3.195, 4.583, 22.984], [8.821, 4.685, 14.507], [3.471, 1.364, 15.193], [2.609, 9.849, 21.188], [8.13, 1.124, 17.21], [7.765, 9.814, 19.24], [6.7, 9.75, 17.345], [5.106, 9.835, 20.625], [0.827, 1.082, 23.881], [9.139, 1.05, 19.0], [6.646, 3.742, 13.076], [8.193, 4.552, 17.288], [10.097, 2.97, 18.2], [1.866, 2.828, 23.032], [0.826, 8.076, 23.879], [7.611, 6.344, 19.365], [1.586, 9.844, 19.345], [0.55, 8.149, 19.825], [5.78, 4.589, 18.174], [2.618, 2.83, 21.159], [4.824, 7.724, 13.392], [8.635, 8.179, 14.506], [3.288, 3.06, 13.426], [7.799, 7.256, 11.12], [10.16, 2.044, 15.398], [0.581, 4.55, 19.93], [1.054, 8.795, 11.835], [10.147, 9.809, 18.083], [3.817, 4.431, 17.227], [4.908, 9.86, 11.43], [8.516, 0.983, 15.14], [2.279, 9.711, 14.629], [3.739, 8.097, 17.419], [0.172, 7.701, 15.82], [3.716, 5.292, 12.81], [0.727, 9.621, 16.06], [1.074, 10.363, 12.907], [2.562, 7.011, 15.049], [7.127, 8.654, 12.698], [3.099, 8.126, 19.326]]}, "structure_after_r2SCAN": {"cell_angstrom": [10.5, 10.5, 29.0], "elements": "O O Si O Si Si Si O O O O Si O O O O O O O Si O Si O Si O Si Si O O Si O Si O O O O O Si O O Si O Si Si O O Si O O O O Si Si O O O Si O Si O O O O O O O O Si O Si Si O O O O O Hf O O Hf Hf Hf O O Hf O O O O O Hf O O Hf Hf Hf Hf O O O O O Hf O Hf O O O Hf O O O O O O O Hf Hf Hf Hf Hf O Hf Hf O O O O O O Hf O O Hf O O O Hf O O Hf O O O O Gd Gd Sc O O O O Sc O Sc O Sc O O Sc Sc O O O", "tags": "10101110010010010110101010010010010000111011101000000100111001110110001011212111111121122221121212111121122121122222111111212111111121111221111111111111111111111111", "positions_angstrom": [[3.664, 1.152, 9.862], [4.858, 1.587, 7.588], [4.852, 6.672, 9.504], [4.294, 5.002, 6.666], [7.362, 4.2, 14.285], [4.116, 0.647, 11.311], [1.418, 6.432, 15.71], [9.667, 4.363, 6.07], [8.791, 8.791, 8.214], [5.071, 10.036, 13.584], [9.619, 6.216, 7.734], [8.195, 3.984, 6.691], [3.748, 5.669, 10.138], [8.882, 0.385, 5.119], [7.023, 5.058, 6.335], [9.259, 2.94, 10.556], [2.601, 3.229, 5.854], [2.842, 0.705, 12.302], [8.115, 5.362, 10.475], [2.325, 1.642, 5.955], [9.52, 7.122, 12.476], [7.65, 1.052, 5.965], [0.874, 4.922, 15.579], [9.894, 7.629, 8.47], [2.353, 9.803, 17.185], [5.708, 5.776, 6.923], [1.197, 8.036, 6.194], [1.374, 6.051, 11.351], [0.794, 8.129, 7.792], [0.125, 5.529, 6.64], [5.834, 7.384, 10.58], [8.999, 10.402, 8.219], [2.305, 1.253, 7.558], [7.414, 2.794, 15.187], [0.942, 1.291, 5.212], [7.701, 0.554, 7.517], [5.988, 5.991, 8.51], [3.509, 1.893, 8.465], [6.691, 3.16, 10.31], [10.256, 0.959, 12.083], [6.528, 2.553, 11.79], [0.524, 9.231, 5.342], [5.566, 8.869, 12.484], [3.851, 10.19, 14.607], [9.996, 9.828, 14.342], [8.339, 3.732, 8.288], [2.728, 5.11, 11.275], [3.242, 3.494, 8.474], [4.696, 9.592, 7.031], [5.389, 7.23, 6.261], [7.774, 2.646, 5.912], [4.857, 0.524, 6.33], [4.173, 8.086, 6.939], [3.696, 4.258, 14.978], [3.883, 7.493, 8.432], [3.593, 0.827, 5.346], [8.115, 3.891, 9.872], [6.552, 5.492, 14.908], [0.319, 7.261, 11.488], [1.544, 5.079, 7.3], [6.196, 0.616, 5.431], [7.714, 1.429, 12.021], [5.038, 1.906, 11.977], [9.904, 7.449, 10.075], [0.556, 6.672, 5.573], [9.053, 0.403, 9.769], [2.313, 3.566, 11.364], [10.387, 0.167, 5.699], [2.803, 8.039, 6.078], [2.924, 4.26, 7.069], [9.137, 1.409, 11.066], [10.269, 0.291, 7.309], [5.203, 2.767, 20.26], [8.66, 0.948, 20.693], [6.25, 4.518, 21.704], [4.969, 2.691, 16.532], [1.975, 6.264, 22.681], [5.186, 6.273, 20.298], [0.657, 1.029, 19.39], [1.598, 6.261, 19.124], [9.874, 3.699, 15.766], [3.876, 1.118, 17.05], [3.236, 0.965, 19.008], [8.65, 8.014, 20.687], [9.66, 1.015, 22.459], [4.6, 9.702, 16.056], [8.141, 7.746, 16.805], [6.248, 1.017, 21.711], [8.446, 2.765, 22.805], [3.304, 8.015, 22.642], [7.138, 6.27, 21.086], [7.436, 9.763, 15.186], [2.154, 6.538, 17.192], [1.975, 9.761, 22.684], [4.256, 8.02, 20.831], [7.138, 2.766, 21.086], [1.689, 2.797, 18.994], [8.444, 6.259, 22.801], [10.174, 6.22, 18.214], [7.825, 2.693, 19.076], [5.792, 8.056, 17.769], [5.811, 0.82, 17.772], [9.662, 4.516, 22.446], [2.504, 2.684, 17.22], [6.787, 2.714, 17.227], [3.3, 1.013, 22.632], [0.223, 2.757, 21.742], [4.709, 6.317, 16.388], [7.138, 9.767, 21.089], [8.594, 4.514, 20.746], [2.722, 6.288, 20.865], [8.443, 9.761, 22.812], [0.222, 6.263, 21.745], [0.222, 9.761, 21.754], [6.247, 8.017, 21.713], [0.935, 4.51, 23.518], [4.227, 4.522, 20.775], [4.256, 1.018, 20.824], [6.653, 6.213, 17.158], [9.238, 4.537, 18.823], [4.368, 6.026, 14.272], [3.137, 4.606, 18.956], [9.66, 8.015, 22.454], [9.21, 7.97, 18.644], [3.302, 4.517, 22.63], [8.92, 4.596, 14.214], [3.507, 1.235, 14.972], [2.731, 9.78, 20.864], [8.226, 1.058, 16.896], [7.859, 9.733, 18.932], [6.771, 9.688, 17.063], [5.214, 9.767, 20.303], [0.935, 1.016, 23.528], [9.237, 0.976, 18.659], [6.608, 3.74, 12.91], [8.303, 4.48, 16.979], [10.201, 2.894, 17.88], [1.974, 2.762, 22.679], [0.934, 8.01, 23.526], [7.722, 6.271, 19.038], [1.687, 9.769, 19.074], [0.643, 8.078, 19.504], [5.897, 4.506, 17.871], [2.729, 2.761, 20.827], [4.885, 7.578, 13.164], [8.668, 8.013, 14.407], [3.204, 2.938, 13.272], [7.819, 7.181, 11.04], [10.251, 1.951, 15.072], [0.67, 4.469, 19.614], [1.094, 8.632, 11.721], [10.222, 9.725, 17.787], [3.929, 4.345, 16.982], [4.961, 9.765, 11.202], [8.606, 0.884, 14.723], [2.344, 9.553, 14.449], [3.838, 8.013, 17.136], [0.258, 7.574, 15.606], [3.666, 5.157, 12.627], [0.798, 9.502, 15.867], [1.103, 10.209, 12.783], [2.629, 6.867, 14.753], [7.189, 8.57, 12.532], [3.194, 8.046, 19.035]]}, "run_times": ["melt and quench of 2 cells with the learned potential PET-MAD, 64 runs (164 atoms): 2,049 to 6,253 s each on 4 vCPUs (AMD EPYC, Intel Xeon).", "r²SCAN relaxation in VASP, 128 runs (164 atoms): 1,185 to 4,456 s each on 16 vCPUs (AMD EPYC, Intel Xeon).", "HSE06 single point in VASP, 4 runs (164 atoms): 1,251 to 1,996 s each on 16 vCPUs (AMD EPYC, Intel Xeon)."]}